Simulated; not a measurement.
{"material": "amorphous Ho₀.₉Ga₀.₁O₁.₅ on GaN", "family": "amorphous insulators on GaN and silicon carbide", "design": {"channel": "GaN", "host": "Ho", "guest": "Ga", "share": 0.1, "nitrogen": 0}, "what": "one periodic stack of amorphous Ho₀.₉Ga₀.₁O₁.₅ and GaN(0001), with two interfaces", "formula": "Ga124Ho38H18N120O72", "method": "Quenched from the melt with the learned potential PET-MAD, and partly relaxed in r²SCAN (our DFT code) with the channel's inner planes held. The barriers use this stack's line-up, HSE06 edges for the channel, and dielectric-dependent PBE0 edges for the vibrating glass. The channel is two mirrored halves, whose backs are capped with hydrogen and face each other across a gap.", "check_against_measurements": {"summary": "Barriers for holes were compared with 18 photoemission values from three groups, mostly of simple oxides on GaN. A change of insulator within one group's values was 0.63 eV off, against 1.03 eV for predicting no change, but among the metal oxides alone it was hardly better than predicting no change. Barriers for electrons failed the same check (1.6 eV off, no better than no change), and oxynitrides, the interface's own dipole and the other properties are unchecked.", "properties": {"barrier for holes": {"bar": "missed, with an error in a change of 0.63 eV, where 0.5 was allowed and predicting no change gives 1.03", "least_change_taken_as_resolved": "0.65 eV"}}, "failed": {"barrier for electrons": "an error in a change of 1.63 eV, against a bar of 0.50 and 1.60 for predicting no change"}}, "known_limit": "Against 12 measured cases on GaN and SiC, ten of this method's conduction edges were within about 0.8 eV, as often high as low. MgO's was about 3 eV too low, and that of an oxide of Al and Ti 1.5 eV too high. So a change in the barrier for electrons between insulators was no better than predicting none. Where our DFT code holds a lanthanide's 4f shell in the core, it uses pslibrary's PAW files with an added f projector. That projector was set by agreement with VASP, so a repeat in VASP isn't wholly independent.", "caveats": ["The learned potential treated Ho as Y. DFT has Ho with its 4f shell in the core, so the edges leave out any 4f levels.", "By our own rule, a cell is partly crystallised if its cations' strongest Bragg peak is over half a perfect crystal's. Glassy ones have 0.15 to 0.4 of it, and some lie between.", "The hybrid's gaps of these glasses can miss those of real films by about 2 eV either way. Silica's is 9.9 eV against a measured 8.9 (Afanas'ev and Stesmans, 2000), and MgO's barriers on GaN are 2.3 eV for holes and 0.1 for electrons, against a measured 1.2 and 2.8 (Supardan and colleagues, 2019)."], "quench_ps": 13.8, "partly_crystallised": false, "strongest_bragg_peak_of_the_cations": 0.314, "barriers_ev": {"electrons": 0.658, "holes": 1.703}, "r2scan_gap_at_one_k_point_ev": 2.241, "largest_force_left_ev_angstrom": 0.037, "structure_from_learned_potential": {"lattice_angstrom": [[9.567, 5.524, 0.0], [-9.567, 5.524, 0.0], [0.0, 0.0, 48.608]], "sites_fractional": [["Ga", 0.0026, 0.4993, 0.5778], ["Ga", 0.1682, 0.8373, 0.5772], ["Ga", 0.9937, 0.9864, 0.577], ["Ga", 0.1601, 0.3247, 0.577], ["Ga", 0.3338, 0.6702, 0.5789], ["Ga", 0.3349, 0.1721, 0.578], ["Ga", 0.5045, 0.5009, 0.5769], ["Ga", 0.6655, 0.8305, 0.5776], ["Ga", 0.4987, 0.0033, 0.5778], ["Ga", 0.6694, 0.3276, 0.5756], ["Ga", 0.83, 0.655, 0.578], ["Ga", 0.8327, 0.1562, 0.577], ["N", 0.1684, 0.6676, 0.5648], ["N", 0.3336, 0.0041, 0.5638], ["N", 0.1616, 0.1594, 0.5643], ["N", 0.3312, 0.4984, 0.5661], ["N", 0.4985, 0.8334, 0.5649], ["N", 0.5037, 0.3346, 0.5637], ["N", 0.6681, 0.6659, 0.5637], ["N", 0.8316, 0.9926, 0.5632], ["N", 0.6684, 0.1604, 0.5634], ["N", 0.8363, 0.4949, 0.5634], ["N", 0.9965, 0.823, 0.5638], ["N", 0.9975, 0.3299, 0.5642], ["Ga", 0.167, 0.6669, 0.5244], ["Ga", 0.3336, 0.0008, 0.5241], ["Ga", 0.166, 0.1653, 0.5241], ["Ga", 0.3331, 0.5002, 0.5247], ["Ga", 0.4999, 0.8335, 0.5244], ["Ga", 0.5003, 0.3333, 0.5238], ["Ga", 0.6674, 0.667, 0.524], ["Ga", 0.8331, 0.999, 0.5236], ["Ga", 0.6669, 0.1654, 0.5237], ["Ga", 0.8341, 0.4999, 0.5237], ["Ga", 0.9994, 0.8316, 0.524], ["Ga", 0.9993, 0.333, 0.5241], ["N", 0.0, 0.5, 0.5106], ["N", 0.1667, 0.8333, 0.5106], ["N", 0.0, 0.0, 0.5106], ["N", 0.1667, 0.3333, 0.5106], ["N", 0.3333, 0.6667, 0.5106], ["N", 0.3333, 0.1667, 0.5106], ["N", 0.5, 0.5, 0.5106], ["N", 0.6667, 0.8333, 0.5106], ["N", 0.5, 0.0, 0.5106], ["N", 0.6667, 0.3333, 0.5106], ["N", 0.8333, 0.6667, 0.5106], ["N", 0.8333, 0.1667, 0.5106], ["Ga", 0.0, 0.5, 0.4704], ["Ga", 0.1667, 0.8333, 0.4704], ["Ga", 0.0, 0.0, 0.4704], ["Ga", 0.1667, 0.3333, 0.4704], ["Ga", 0.3333, 0.6667, 0.4704], ["Ga", 0.3333, 0.1667, 0.4704], ["Ga", 0.5, 0.5, 0.4704], ["Ga", 0.6667, 0.8333, 0.4704], ["Ga", 0.5, 0.0, 0.4704], ["Ga", 0.6667, 0.3333, 0.4704], ["Ga", 0.8333, 0.6667, 0.4704], ["Ga", 0.8333, 0.1667, 0.4704], ["N", 0.1667, 0.6667, 0.4572], ["N", 0.3333, 1.0, 0.4572], ["N", 0.1667, 0.1667, 0.4572], ["N", 0.3333, 0.5, 0.4572], ["N", 0.5, 0.8333, 0.4572], ["N", 0.5, 0.3333, 0.4572], ["N", 0.6667, 0.6667, 0.4572], ["N", 0.8333, 1.0, 0.4572], ["N", 0.6667, 0.1667, 0.4572], ["N", 0.8333, 0.5, 0.4572], ["N", 0.0, 0.8333, 0.4572], ["N", 1.0, 0.3333, 0.4572], ["Ga", 0.1667, 0.6667, 0.4169], ["Ga", 0.3333, 1.0, 0.4169], ["Ga", 0.1667, 0.1667, 0.4169], ["Ga", 0.3333, 0.5, 0.4169], ["Ga", 0.5, 0.8333, 0.4169], ["Ga", 0.5, 0.3333, 0.4169], ["Ga", 0.6667, 0.6667, 0.4169], ["Ga", 0.8333, 1.0, 0.4169], ["Ga", 0.6667, 0.1667, 0.4169], ["Ga", 0.8333, 0.5, 0.4169], ["Ga", 0.0, 0.8333, 0.4169], ["Ga", 1.0, 0.3333, 0.4169], ["N", 0.0, 0.5, 0.4038], ["N", 0.1667, 0.8333, 0.4038], ["N", 0.0, 0.0, 0.4038], ["N", 0.1667, 0.3333, 0.4038], ["N", 0.3333, 0.6667, 0.4038], ["N", 0.3333, 0.1667, 0.4038], ["N", 0.5, 0.5, 0.4038], ["N", 0.6667, 0.8333, 0.4038], ["N", 0.5, 0.0, 0.4038], ["N", 0.6667, 0.3333, 0.4038], ["N", 0.8333, 0.6667, 0.4038], ["N", 0.8333, 0.1667, 0.4038], ["Ga", 0.0, 0.5, 0.3635], ["Ga", 0.1667, 0.8333, 0.3635], ["Ga", 0.0, 0.0, 0.3635], ["Ga", 0.1667, 0.3333, 0.3635], ["Ga", 0.3333, 0.6667, 0.3635], ["Ga", 0.3333, 0.1667, 0.3635], ["Ga", 0.5, 0.5, 0.3635], ["Ga", 0.6667, 0.8333, 0.3635], ["Ga", 0.5, 0.0, 0.3635], ["Ga", 0.6667, 0.3333, 0.3635], ["Ga", 0.8333, 0.6667, 0.3635], ["Ga", 0.8333, 0.1667, 0.3635], ["N", 0.1667, 0.6667, 0.3503], ["N", 0.3333, 1.0, 0.3503], ["N", 0.1667, 0.1667, 0.3503], ["N", 0.3333, 0.5, 0.3503], ["N", 0.5, 0.8333, 0.3503], ["N", 0.5, 0.3333, 0.3503], ["N", 0.6667, 0.6667, 0.3503], ["N", 0.8333, 1.0, 0.3503], ["N", 0.6667, 0.1667, 0.3503], ["N", 0.8333, 0.5, 0.3503], ["N", 0.0, 0.8333, 0.3503], ["N", 1.0, 0.3333, 0.3503], ["H", 0.3333, 1.0, 0.3293], ["H", 0.1667, 0.1667, 0.3293], ["H", 0.3333, 0.5, 0.3293], ["H", 0.5, 0.8333, 0.3293], ["H", 0.6667, 0.6667, 0.3293], ["H", 0.6667, 0.1667, 0.3293], ["H", 0.8333, 0.5, 0.3293], ["H", 0.0, 0.8333, 0.3293], ["H", 1.0, 0.3333, 0.3293], ["Ga", 0.9991, 0.5032, 0.9988], ["Ga", 0.1708, 0.8387, 0.9996], ["Ga", 0.0022, 0.0009, 0.0009], ["Ga", 0.1618, 0.3319, 0.0001], ["Ga", 0.3301, 0.6636, 0.9964], ["Ga", 0.3398, 0.1725, 0.0016], ["Ga", 0.4996, 0.5018, 0.9999], ["Ga", 0.6569, 0.8309, 0.0005], ["Ga", 0.5019, 0.0061, 0.0011], ["Ga", 0.6714, 0.3392, 0.0027], ["Ga", 0.836, 0.6716, 1.0], ["Ga", 0.8314, 0.1676, 0.0005], ["N", 0.168, 0.6686, 0.0118], ["N", 0.3348, 0.0034, 0.0139], ["N", 0.1691, 0.1692, 0.0133], ["N", 0.3315, 0.5005, 0.0123], ["N", 0.4914, 0.8329, 0.013], ["N", 0.5031, 0.3393, 0.0144], ["N", 0.6665, 0.6687, 0.0129], ["N", 0.831, 0.9983, 0.0128], ["N", 0.6677, 0.1694, 0.0143], ["N", 0.8372, 0.5064, 0.0139], ["N", 0.0025, 0.8349, 0.0136], ["N", 0.9976, 0.3358, 0.0132], ["Ga", 0.1675, 0.6668, 0.0524], ["Ga", 0.3333, 1.0, 0.0537], ["Ga", 0.167, 0.1672, 0.0535], ["Ga", 0.3332, 0.5007, 0.0527], ["Ga", 0.4979, 0.8325, 0.0531], ["Ga", 0.5003, 0.3344, 0.054], ["Ga", 0.6669, 0.6668, 0.0531], ["Ga", 0.8329, 0.9996, 0.0531], ["Ga", 0.6669, 0.1667, 0.054], ["Ga", 0.8349, 0.5014, 0.0536], ["Ga", 0.0005, 0.8332, 0.0534], ["Ga", 0.9997, 0.3341, 0.0532], ["N", 0.0, 0.5, 0.0666], ["N", 0.1667, 0.8333, 0.0666], ["N", 0.0, 0.0, 0.0666], ["N", 0.1667, 0.3333, 0.0666], ["N", 0.3333, 0.6667, 0.0666], ["N", 0.3333, 0.1667, 0.0666], ["N", 0.5, 0.5, 0.0666], ["N", 0.6667, 0.8333, 0.0666], ["N", 0.5, 0.0, 0.0666], ["N", 0.6667, 0.3333, 0.0666], ["N", 0.8333, 0.6667, 0.0666], ["N", 0.8333, 0.1667, 0.0666], ["Ga", 0.0, 0.5, 0.1069], ["Ga", 0.1667, 0.8333, 0.1069], ["Ga", 0.0, 0.0, 0.1069], ["Ga", 0.1667, 0.3333, 0.1069], ["Ga", 0.3333, 0.6667, 0.1069], ["Ga", 0.3333, 0.1667, 0.1069], ["Ga", 0.5, 0.5, 0.1069], ["Ga", 0.6667, 0.8333, 0.1069], ["Ga", 0.5, 0.0, 0.1069], ["Ga", 0.6667, 0.3333, 0.1069], ["Ga", 0.8333, 0.6667, 0.1069], ["Ga", 0.8333, 0.1667, 0.1069], ["N", 0.1667, 0.6667, 0.12], ["N", 0.3333, 1.0, 0.12], ["N", 0.1667, 0.1667, 0.12], ["N", 0.3333, 0.5, 0.12], ["N", 0.5, 0.8333, 0.12], ["N", 0.5, 0.3333, 0.12], ["N", 0.6667, 0.6667, 0.12], ["N", 0.8333, 1.0, 0.12], ["N", 0.6667, 0.1667, 0.12], ["N", 0.8333, 0.5, 0.12], ["N", 0.0, 0.8333, 0.12], ["N", 1.0, 0.3333, 0.12], ["Ga", 0.1667, 0.6667, 0.1603], ["Ga", 0.3333, 1.0, 0.1603], ["Ga", 0.1667, 0.1667, 0.1603], ["Ga", 0.3333, 0.5, 0.1603], ["Ga", 0.5, 0.8333, 0.1603], ["Ga", 0.5, 0.3333, 0.1603], ["Ga", 0.6667, 0.6667, 0.1603], ["Ga", 0.8333, 1.0, 0.1603], ["Ga", 0.6667, 0.1667, 0.1603], ["Ga", 0.8333, 0.5, 0.1603], ["Ga", 0.0, 0.8333, 0.1603], ["Ga", 1.0, 0.3333, 0.1603], ["N", 0.0, 0.5, 0.1735], ["N", 0.1667, 0.8333, 0.1735], ["N", 0.0, 0.0, 0.1735], ["N", 0.1667, 0.3333, 0.1735], ["N", 0.3333, 0.6667, 0.1735], ["N", 0.3333, 0.1667, 0.1735], ["N", 0.5, 0.5, 0.1735], ["N", 0.6667, 0.8333, 0.1735], ["N", 0.5, 0.0, 0.1735], ["N", 0.6667, 0.3333, 0.1735], ["N", 0.8333, 0.6667, 0.1735], ["N", 0.8333, 0.1667, 0.1735], ["Ga", 0.0, 0.5, 0.2137], ["Ga", 0.1667, 0.8333, 0.2137], ["Ga", 0.0, 0.0, 0.2137], ["Ga", 0.1667, 0.3333, 0.2137], ["Ga", 0.3333, 0.6667, 0.2137], ["Ga", 0.3333, 0.1667, 0.2137], ["Ga", 0.5, 0.5, 0.2137], ["Ga", 0.6667, 0.8333, 0.2137], ["Ga", 0.5, 0.0, 0.2137], ["Ga", 0.6667, 0.3333, 0.2137], ["Ga", 0.8333, 0.6667, 0.2137], ["Ga", 0.8333, 0.1667, 0.2137], ["N", 0.1667, 0.6667, 0.2269], ["N", 0.3333, 1.0, 0.2269], ["N", 0.1667, 0.1667, 0.2269], ["N", 0.3333, 0.5, 0.2269], ["N", 0.5, 0.8333, 0.2269], ["N", 0.5, 0.3333, 0.2269], ["N", 0.6667, 0.6667, 0.2269], ["N", 0.8333, 1.0, 0.2269], ["N", 0.6667, 0.1667, 0.2269], ["N", 0.8333, 0.5, 0.2269], ["N", 0.0, 0.8333, 0.2269], ["N", 1.0, 0.3333, 0.2269], ["H", 0.3333, 1.0, 0.2479], ["H", 0.1667, 0.1667, 0.2479], ["H", 0.3333, 0.5, 0.2479], ["H", 0.5, 0.8333, 0.2479], ["H", 0.6667, 0.6667, 0.2479], ["H", 0.6667, 0.1667, 0.2479], ["H", 0.8333, 0.5, 0.2479], ["H", 0.0, 0.8333, 0.2479], ["H", 1.0, 0.3333, 0.2479], ["O", 0.8982, 0.938, 0.6706], ["Ho", 0.4064, 0.185, 0.8835], ["Ho", 0.0981, 0.8139, 0.753], ["O", 0.493, 0.0865, 0.7326], ["Ho", 0.1955, 0.0599, 0.8187], ["O", 0.205, 0.1043, 0.8623], ["O", 0.111, 0.6674, 0.8992], ["Ho", 0.0013, 0.6712, 0.8194], ["O", 0.6811, 0.3107, 0.6129], ["O", 0.8674, 0.3383, 0.8964], ["Ho", 0.1904, 0.0446, 0.9382], ["O", 0.936, 0.1734, 0.7227], ["O", 0.1783, 0.8703, 0.7963], ["O", 0.1503, 0.3136, 0.6156], ["Ho", 0.3178, 0.247, 0.6959], ["O", 0.0685, 0.3162, 0.8481], ["O", 0.6263, 0.8357, 0.9635], ["O", 0.1776, 0.0584, 0.6721], ["O", 0.3321, 0.6526, 0.9577], ["Ga", 0.9572, 0.327, 0.7021], ["Ho", 0.1471, 0.6922, 0.6412], ["O", 0.103, 0.4381, 0.7511], ["O", 0.6422, 0.925, 0.91], ["O", 0.6755, 0.3467, 0.9651], ["Ho", 0.8731, 0.8285, 0.8786], ["O", 0.7319, 0.1603, 0.8427], ["Ho", 0.3491, 0.8544, 0.815], ["O", 0.5829, 0.2968, 0.9147], ["O", 0.5153, 0.0339, 0.9625], ["Ho", 0.0153, 0.1233, 0.6387], ["O", 0.2859, 0.2509, 0.9121], ["Ho", 0.8691, 0.5764, 0.6932], ["O", 0.9563, 0.6219, 0.7745], ["O", 0.1885, 0.6907, 0.8413], ["Ho", 0.5248, 0.8749, 0.6408], ["O", 0.8307, 0.1612, 0.9628], ["Ho", 0.7641, 0.1035, 0.8835], ["O", 0.8811, 0.0178, 0.8606], ["O", 0.8209, 0.3586, 0.7214], ["Ho", 0.82, 0.9797, 0.9441], ["O", 0.348, 0.2037, 0.6152], ["O", 0.9384, 0.1337, 0.9122], ["O", 0.4996, 0.5018, 0.9615], ["Ho", 0.8521, 0.3142, 0.6351], ["O", 0.3756, 0.0022, 0.8451], ["Ga", 0.0295, 0.894, 0.684], ["O", 0.5251, 0.3813, 0.7193], ["Ho", 0.3259, 0.4845, 0.6331], ["O", 0.9723, 0.8021, 0.7175], ["Ho", 0.1105, 0.2139, 0.8826], ["Ho", 0.6675, 0.5089, 0.9397], ["Ho", 0.6597, 0.076, 0.7605], ["O", 0.4674, 0.2283, 0.6683], ["O", 0.9658, 0.9482, 0.6142], ["O", 0.5871, 0.7894, 0.6773], ["Ho", 0.8874, 0.4053, 0.7643], ["O", 0.6383, 0.9235, 0.7308], ["O", 0.6191, 0.052, 0.6788], ["Ga", 0.5286, 0.1946, 0.9479], ["O", 0.0361, 0.8827, 0.9076], ["O", 0.1816, 0.8578, 0.9617], ["Ho", 0.4396, 0.8617, 0.7076], ["O", 0.8401, 0.67, 0.9618], ["O", 0.6994, 0.5963, 0.6731], ["O", 0.3418, 0.9954, 0.9093], ["O", 0.9954, 0.511, 0.9608], ["O", 0.6555, 0.8228, 0.6155], ["Ho", 0.9733, 0.3339, 0.936], ["Ho", 0.0744, 0.2226, 0.7579], ["O", 0.3344, 0.8448, 0.6663], ["Ho", 0.7469, 0.427, 0.8779], ["O", 0.1825, 0.8557, 0.6149], ["O", 0.7971, 0.6108, 0.6147], ["O", 0.0724, 0.5185, 0.6955], ["Ho", 0.5304, 0.5935, 0.6987], ["O", 0.7587, 0.612, 0.8988], ["Ho", 0.1905, 0.8602, 0.8765], ["O", 0.3572, 0.4353, 0.6747], ["Ga", 0.1984, 0.5794, 0.7259], ["O", 0.8761, 0.2106, 0.7801], ["Ho", 0.4565, 0.2395, 0.7564], ["O", 0.5081, 0.5101, 0.6153], ["O", 0.0017, 0.7368, 0.6647], ["Ho", 0.3363, 0.0424, 0.64], ["O", 0.3896, 0.1874, 0.7986], ["Ho", 0.025, 0.695, 0.9375], ["O", 0.008, 0.9995, 0.9632], ["O", 0.3344, 0.6773, 0.619], ["Ho", 0.5764, 0.1921, 0.8199], ["Ho", 0.7747, 0.0025, 0.6948], ["O", 0.4911, 0.0128, 0.6155], ["O", 0.5645, 0.3145, 0.8541], ["Ho", 0.7894, 0.7672, 0.6385], ["Ho", 0.4643, 0.8551, 0.9377], ["O", 0.0557, 0.1105, 0.797], ["O", 0.145, 0.3287, 0.9624], ["O", 0.1619, 0.4224, 0.9043], ["O", 0.5445, 0.9874, 0.7966], ["Ho", 0.9113, 0.1547, 0.8229], ["O", 0.933, 0.2291, 0.6695], ["O", 0.379, 0.6361, 0.7185], ["O", 0.6636, 0.2822, 0.777], ["O", 0.2345, 0.76, 0.7347], ["Ho", 0.617, 0.231, 0.6967], ["Ho", 0.3115, 0.4467, 0.9368], ["O", 0.8496, 0.1401, 0.6148], ["O", 0.018, 0.5015, 0.6164], ["O", 0.8978, 0.4948, 0.845], ["O", 0.0043, 0.8216, 0.8475], ["Ho", 0.6075, 0.4131, 0.6388], ["Ho", 0.074, 0.4955, 0.8698], ["O", 0.3683, 0.1826, 0.9638], ["O", 0.771, 0.3918, 0.6676], ["O", 0.2416, 0.1883, 0.7395]]}, "structure_after_r2scan": {"lattice_angstrom": [[9.567, 5.524, 0.0], [-9.567, 5.524, 0.0], [0.0, 0.0, 48.608]], "sites_fractional": [["Ga", 0.0023, 0.499, 0.5777], ["Ga", 0.1675, 0.8366, 0.5775], ["Ga", 0.9927, 0.9854, 0.5772], ["Ga", 0.1592, 0.3229, 0.5772], ["Ga", 0.3328, 0.6689, 0.579], ["Ga", 0.3364, 0.1719, 0.5783], ["Ga", 0.5029, 0.5009, 0.5771], ["Ga", 0.665, 0.8305, 0.5779], ["Ga", 0.4982, 0.0023, 0.5783], ["Ga", 0.6685, 0.3279, 0.5754], ["Ga", 0.828, 0.654, 0.578], ["Ga", 0.8315, 0.1567, 0.5766], ["N", 0.168, 0.6675, 0.565], ["N", 0.3334, 0.0032, 0.5642], ["N", 0.1622, 0.1584, 0.5648], ["N", 0.3294, 0.4973, 0.5661], ["N", 0.4979, 0.8326, 0.5652], ["N", 0.5034, 0.3354, 0.5637], ["N", 0.6667, 0.6659, 0.5639], ["N", 0.8312, 0.9927, 0.5634], ["N", 0.6668, 0.16, 0.5635], ["N", 0.8361, 0.4948, 0.5634], ["N", 0.9958, 0.8225, 0.5641], ["N", 0.9976, 0.3297, 0.5643], ["Ga", 0.167, 0.667, 0.5244], ["Ga", 0.3337, 0.0009, 0.5242], ["Ga", 0.1661, 0.1651, 0.5243], ["Ga", 0.3328, 0.5001, 0.5246], ["Ga", 0.4999, 0.8336, 0.5246], ["Ga", 0.5003, 0.3336, 0.5238], ["Ga", 0.6672, 0.6671, 0.524], ["Ga", 0.8329, 0.9988, 0.5237], ["Ga", 0.6665, 0.1652, 0.5237], ["Ga", 0.8341, 0.5, 0.5237], ["Ga", 0.9993, 0.8316, 0.5241], ["Ga", 0.9995, 0.3331, 0.524], ["N", 0.0, 0.5, 0.5106], ["N", 0.1667, 0.8333, 0.5106], ["N", 0.0, 0.0, 0.5106], ["N", 0.1667, 0.3333, 0.5106], ["N", 0.3333, 0.6667, 0.5106], ["N", 0.3333, 0.1667, 0.5106], ["N", 0.5, 0.5, 0.5106], ["N", 0.6667, 0.8333, 0.5106], ["N", 0.5, 0.0, 0.5106], ["N", 0.6667, 0.3333, 0.5106], ["N", 0.8333, 0.6667, 0.5106], ["N", 0.8333, 0.1667, 0.5106], ["Ga", 0.0, 0.5, 0.4704], ["Ga", 0.1667, 0.8333, 0.4704], ["Ga", 0.0, 0.0, 0.4704], ["Ga", 0.1667, 0.3333, 0.4704], ["Ga", 0.3333, 0.6667, 0.4704], ["Ga", 0.3333, 0.1667, 0.4704], ["Ga", 0.5, 0.5, 0.4704], ["Ga", 0.6667, 0.8333, 0.4704], ["Ga", 0.5, 0.0, 0.4704], ["Ga", 0.6667, 0.3333, 0.4704], ["Ga", 0.8333, 0.6667, 0.4704], ["Ga", 0.8333, 0.1667, 0.4704], ["N", 0.1667, 0.6667, 0.4572], ["N", 0.3333, 1.0, 0.4572], ["N", 0.1667, 0.1667, 0.4572], ["N", 0.3333, 0.5, 0.4572], ["N", 0.5, 0.8333, 0.4572], ["N", 0.5, 0.3333, 0.4572], ["N", 0.6667, 0.6667, 0.4572], ["N", 0.8333, 1.0, 0.4572], ["N", 0.6667, 0.1667, 0.4572], ["N", 0.8333, 0.5, 0.4572], ["N", 0.0, 0.8333, 0.4572], ["N", 1.0, 0.3333, 0.4572], ["Ga", 0.1667, 0.6667, 0.4169], ["Ga", 0.3333, 1.0, 0.4169], ["Ga", 0.1667, 0.1667, 0.4169], ["Ga", 0.3333, 0.5, 0.4169], ["Ga", 0.5, 0.8333, 0.4169], ["Ga", 0.5, 0.3333, 0.4169], ["Ga", 0.6667, 0.6667, 0.4169], ["Ga", 0.8333, 1.0, 0.4169], ["Ga", 0.6667, 0.1667, 0.4169], ["Ga", 0.8333, 0.5, 0.4169], ["Ga", 0.0, 0.8333, 0.4169], ["Ga", 1.0, 0.3333, 0.4169], ["N", 0.0, 0.5, 0.4038], ["N", 0.1667, 0.8333, 0.4038], ["N", 0.0, 0.0, 0.4038], ["N", 0.1667, 0.3333, 0.4038], ["N", 0.3333, 0.6667, 0.4038], ["N", 0.3333, 0.1667, 0.4038], ["N", 0.5, 0.5, 0.4038], ["N", 0.6667, 0.8333, 0.4038], ["N", 0.5, 0.0, 0.4038], ["N", 0.6667, 0.3333, 0.4038], ["N", 0.8333, 0.6667, 0.4038], ["N", 0.8333, 0.1667, 0.4038], ["Ga", 0.0, 0.5, 0.3635], ["Ga", 0.1667, 0.8333, 0.3635], ["Ga", 0.0, 0.0, 0.3635], ["Ga", 0.1667, 0.3333, 0.3635], ["Ga", 0.3333, 0.6667, 0.3635], ["Ga", 0.3333, 0.1667, 0.3635], ["Ga", 0.5, 0.5, 0.3635], ["Ga", 0.6667, 0.8333, 0.3635], ["Ga", 0.5, 0.0, 0.3635], ["Ga", 0.6667, 0.3333, 0.3635], ["Ga", 0.8333, 0.6667, 0.3635], ["Ga", 0.8333, 0.1667, 0.3635], ["N", 0.1667, 0.6667, 0.3503], ["N", 0.3333, 1.0, 0.3503], ["N", 0.1667, 0.1667, 0.3503], ["N", 0.3333, 0.5, 0.3503], ["N", 0.5, 0.8333, 0.3503], ["N", 0.5, 0.3333, 0.3503], ["N", 0.6667, 0.6667, 0.3503], ["N", 0.8333, 1.0, 0.3503], ["N", 0.6667, 0.1667, 0.3503], ["N", 0.8333, 0.5, 0.3503], ["N", 0.0, 0.8333, 0.3503], ["N", 1.0, 0.3333, 0.3503], ["H", 0.3333, 1.0, 0.3293], ["H", 0.1667, 0.1667, 0.3293], ["H", 0.3333, 0.5, 0.3293], ["H", 0.5, 0.8333, 0.3293], ["H", 0.6667, 0.6667, 0.3293], ["H", 0.6667, 0.1667, 0.3293], ["H", 0.8333, 0.5, 0.3293], ["H", 0.0, 0.8333, 0.3293], ["H", 1.0, 0.3333, 0.3293], ["Ga", 0.0001, 0.5049, 0.9983], ["Ga", 0.1708, 0.8397, 0.999], ["Ga", 0.0037, 0.002, 0.0006], ["Ga", 0.1623, 0.3331, 0.9998], ["Ga", 0.3311, 0.664, 0.9965], ["Ga", 0.3399, 0.1732, 0.0011], ["Ga", 0.5, 0.5022, 0.9993], ["Ga", 0.6609, 0.8331, 0.0005], ["Ga", 0.5021, 0.007, 0.0006], ["Ga", 0.672, 0.3399, 0.0022], ["Ga", 0.836, 0.6716, 0.9995], ["Ga", 0.8328, 0.1691, 0.0], ["N", 0.1692, 0.67, 0.0114], ["N", 0.3353, 0.004, 0.0135], ["N", 0.1701, 0.1706, 0.013], ["N", 0.3324, 0.5009, 0.0121], ["N", 0.4938, 0.8343, 0.0124], ["N", 0.5037, 0.3397, 0.014], ["N", 0.6669, 0.6689, 0.0126], ["N", 0.8333, 0.0007, 0.0127], ["N", 0.6684, 0.1701, 0.0138], ["N", 0.8378, 0.5069, 0.0135], ["N", 0.0026, 0.8353, 0.0132], ["N", 0.9985, 0.3375, 0.0128], ["Ga", 0.1674, 0.6671, 0.0523], ["Ga", 0.3332, 1.0, 0.0535], ["Ga", 0.1672, 0.1675, 0.0533], ["Ga", 0.3333, 0.5006, 0.0527], ["Ga", 0.4981, 0.8328, 0.0529], ["Ga", 0.5003, 0.3345, 0.0538], ["Ga", 0.6669, 0.6666, 0.0531], ["Ga", 0.8333, 0.0001, 0.0531], ["Ga", 0.667, 0.1668, 0.0538], ["Ga", 0.8349, 0.5015, 0.0534], ["Ga", 0.0004, 0.8332, 0.0533], ["Ga", 0.9998, 0.3344, 0.0531], ["N", 0.0, 0.5, 0.0666], ["N", 0.1667, 0.8333, 0.0666], ["N", 0.0, 0.0, 0.0666], ["N", 0.1667, 0.3333, 0.0666], ["N", 0.3333, 0.6667, 0.0666], ["N", 0.3333, 0.1667, 0.0666], ["N", 0.5, 0.5, 0.0666], ["N", 0.6667, 0.8333, 0.0666], ["N", 0.5, 0.0, 0.0666], ["N", 0.6667, 0.3333, 0.0666], ["N", 0.8333, 0.6667, 0.0666], ["N", 0.8333, 0.1667, 0.0666], ["Ga", 0.0, 0.5, 0.1069], ["Ga", 0.1667, 0.8333, 0.1069], ["Ga", 0.0, 0.0, 0.1069], ["Ga", 0.1667, 0.3333, 0.1069], ["Ga", 0.3333, 0.6667, 0.1069], ["Ga", 0.3333, 0.1667, 0.1069], ["Ga", 0.5, 0.5, 0.1069], ["Ga", 0.6667, 0.8333, 0.1069], ["Ga", 0.5, 0.0, 0.1069], ["Ga", 0.6667, 0.3333, 0.1069], ["Ga", 0.8333, 0.6667, 0.1069], ["Ga", 0.8333, 0.1667, 0.1069], ["N", 0.1667, 0.6667, 0.12], ["N", 0.3333, 1.0, 0.12], ["N", 0.1667, 0.1667, 0.12], ["N", 0.3333, 0.5, 0.12], ["N", 0.5, 0.8333, 0.12], ["N", 0.5, 0.3333, 0.12], ["N", 0.6667, 0.6667, 0.12], ["N", 0.8333, 1.0, 0.12], ["N", 0.6667, 0.1667, 0.12], ["N", 0.8333, 0.5, 0.12], ["N", 0.0, 0.8333, 0.12], ["N", 1.0, 0.3333, 0.12], ["Ga", 0.1667, 0.6667, 0.1603], ["Ga", 0.3333, 1.0, 0.1603], ["Ga", 0.1667, 0.1667, 0.1603], ["Ga", 0.3333, 0.5, 0.1603], ["Ga", 0.5, 0.8333, 0.1603], ["Ga", 0.5, 0.3333, 0.1603], ["Ga", 0.6667, 0.6667, 0.1603], ["Ga", 0.8333, 1.0, 0.1603], ["Ga", 0.6667, 0.1667, 0.1603], ["Ga", 0.8333, 0.5, 0.1603], ["Ga", 0.0, 0.8333, 0.1603], ["Ga", 1.0, 0.3333, 0.1603], ["N", 0.0, 0.5, 0.1735], ["N", 0.1667, 0.8333, 0.1735], ["N", 0.0, 0.0, 0.1735], ["N", 0.1667, 0.3333, 0.1735], ["N", 0.3333, 0.6667, 0.1735], ["N", 0.3333, 0.1667, 0.1735], ["N", 0.5, 0.5, 0.1735], ["N", 0.6667, 0.8333, 0.1735], ["N", 0.5, 0.0, 0.1735], ["N", 0.6667, 0.3333, 0.1735], ["N", 0.8333, 0.6667, 0.1735], ["N", 0.8333, 0.1667, 0.1735], ["Ga", 0.0, 0.5, 0.2137], ["Ga", 0.1667, 0.8333, 0.2137], ["Ga", 0.0, 0.0, 0.2137], ["Ga", 0.1667, 0.3333, 0.2137], ["Ga", 0.3333, 0.6667, 0.2137], ["Ga", 0.3333, 0.1667, 0.2137], ["Ga", 0.5, 0.5, 0.2137], ["Ga", 0.6667, 0.8333, 0.2137], ["Ga", 0.5, 0.0, 0.2137], ["Ga", 0.6667, 0.3333, 0.2137], ["Ga", 0.8333, 0.6667, 0.2137], ["Ga", 0.8333, 0.1667, 0.2137], ["N", 0.1667, 0.6667, 0.2269], ["N", 0.3333, 1.0, 0.2269], ["N", 0.1667, 0.1667, 0.2269], ["N", 0.3333, 0.5, 0.2269], ["N", 0.5, 0.8333, 0.2269], ["N", 0.5, 0.3333, 0.2269], ["N", 0.6667, 0.6667, 0.2269], ["N", 0.8333, 1.0, 0.2269], ["N", 0.6667, 0.1667, 0.2269], ["N", 0.8333, 0.5, 0.2269], ["N", 0.0, 0.8333, 0.2269], ["N", 1.0, 0.3333, 0.2269], ["H", 0.3333, 1.0, 0.2479], ["H", 0.1667, 0.1667, 0.2479], ["H", 0.3333, 0.5, 0.2479], ["H", 0.5, 0.8333, 0.2479], ["H", 0.6667, 0.6667, 0.2479], ["H", 0.6667, 0.1667, 0.2479], ["H", 0.8333, 0.5, 0.2479], ["H", 0.0, 0.8333, 0.2479], ["H", 1.0, 0.3333, 0.2479], ["O", 0.8938, 0.9359, 0.6708], ["Ho", 0.4007, 0.1904, 0.8828], ["Ho", 0.0884, 0.8028, 0.7529], ["O", 0.488, 0.0858, 0.7327], ["Ho", 0.1912, 0.0602, 0.8178], ["O", 0.2039, 0.1141, 0.8607], ["O", 0.1027, 0.67, 0.8983], ["Ho", 0.9953, 0.6706, 0.8196], ["O", 0.6785, 0.3113, 0.6127], ["O", 0.8675, 0.3415, 0.8959], ["Ho", 0.1909, 0.0459, 0.9371], ["O", 0.9353, 0.1695, 0.722], ["O", 0.1696, 0.8688, 0.7956], ["O", 0.1496, 0.3061, 0.6159], ["Ho", 0.3139, 0.2412, 0.6958], ["O", 0.0623, 0.3194, 0.848], ["O", 0.6392, 0.8408, 0.9631], ["O", 0.1784, 0.0474, 0.6734], ["O", 0.3389, 0.6529, 0.9577], ["Ga", 0.9508, 0.3219, 0.7019], ["Ho", 0.1425, 0.6899, 0.6416], ["O", 0.0968, 0.435, 0.7508], ["O", 0.6495, 0.9245, 0.9091], ["O", 0.6738, 0.3463, 0.9644], ["Ho", 0.8698, 0.8299, 0.8783], ["O", 0.7269, 0.1568, 0.8424], ["Ho", 0.3382, 0.8534, 0.8142], ["O", 0.5796, 0.2956, 0.9139], ["O", 0.5138, 0.0313, 0.9615], ["Ho", 0.9993, 0.12, 0.6384], ["O", 0.283, 0.255, 0.9113], ["Ho", 0.8562, 0.5709, 0.6923], ["O", 0.9526, 0.6158, 0.7749], ["O", 0.1804, 0.6917, 0.8409], ["Ho", 0.5169, 0.8666, 0.6413], ["O", 0.8349, 0.1644, 0.9621], ["Ho", 0.7665, 0.1067, 0.8831], ["O", 0.8816, 0.0221, 0.8604], ["O", 0.8154, 0.3539, 0.7212], ["Ho", 0.8308, 0.9884, 0.9434], ["O", 0.3601, 0.2027, 0.6155], ["O", 0.9404, 0.141, 0.9115], ["O", 0.4984, 0.4997, 0.9607], ["Ho", 0.8475, 0.3174, 0.6349], ["O", 0.365, 0.0009, 0.8437], ["Ga", 0.0228, 0.8876, 0.6841], ["O", 0.5207, 0.3762, 0.7186], ["Ho", 0.3187, 0.4805, 0.6337], ["O", 0.9643, 0.7906, 0.7174], ["Ho", 0.1089, 0.2195, 0.8819], ["Ho", 0.6664, 0.5076, 0.9392], ["Ho", 0.6514, 0.0743, 0.761], ["O", 0.4623, 0.2219, 0.6687], ["O", 0.9597, 0.9465, 0.6145], ["O", 0.5809, 0.7847, 0.6781], ["Ho", 0.8802, 0.3999, 0.764], ["O", 0.6334, 0.9251, 0.731], ["O", 0.6084, 0.0432, 0.6793], ["Ga", 0.5269, 0.1937, 0.9473], ["O", 0.0315, 0.8872, 0.9068], ["O", 0.1766, 0.859, 0.9609], ["Ho", 0.4353, 0.8571, 0.7076], ["O", 0.8376, 0.6675, 0.9612], ["O", 0.6901, 0.5912, 0.6724], ["O", 0.3303, 0.0026, 0.9074], ["O", 0.9978, 0.5154, 0.9599], ["O", 0.6534, 0.8222, 0.616], ["Ho", 0.9752, 0.3387, 0.9354], ["Ho", 0.0695, 0.222, 0.7576], ["O", 0.3285, 0.8368, 0.6663], ["Ho", 0.7435, 0.426, 0.8779], ["O", 0.1802, 0.8528, 0.6154], ["O", 0.7882, 0.6078, 0.6144], ["O", 0.0674, 0.5118, 0.6946], ["Ho", 0.5227, 0.5863, 0.6986], ["O", 0.7581, 0.6121, 0.8982], ["Ho", 0.1841, 0.8623, 0.8759], ["O", 0.3541, 0.4289, 0.6745], ["Ga", 0.1917, 0.5755, 0.7253], ["O", 0.8698, 0.2073, 0.7797], ["Ho", 0.4522, 0.2368, 0.756], ["O", 0.4986, 0.5058, 0.6155], ["O", 0.9908, 0.7294, 0.6641], ["Ho", 0.3338, 0.037, 0.6407], ["O", 0.3853, 0.1856, 0.7982], ["Ho", 0.0222, 0.6969, 0.9371], ["O", 0.0117, 0.0039, 0.9628], ["O", 0.3306, 0.6735, 0.6193], ["Ho", 0.5693, 0.1877, 0.8198], ["Ho", 0.7664, 0.9981, 0.695], ["O", 0.4881, 0.0071, 0.6161], ["O", 0.5635, 0.3138, 0.8537], ["Ho", 0.784, 0.7625, 0.6387], ["Ho", 0.4819, 0.8522, 0.9391], ["O", 0.0519, 0.1128, 0.7969], ["O", 0.1445, 0.3321, 0.9619], ["O", 0.1608, 0.4269, 0.9039], ["O", 0.5349, 0.986, 0.7965], ["Ho", 0.9094, 0.1573, 0.8228], ["O", 0.9158, 0.2214, 0.6693], ["O", 0.3729, 0.6324, 0.7178], ["O", 0.6579, 0.2789, 0.7768], ["O", 0.2281, 0.756, 0.7341], ["Ho", 0.6116, 0.2254, 0.6966], ["Ho", 0.3096, 0.4468, 0.9364], ["O", 0.8468, 0.1444, 0.6145], ["O", 0.0166, 0.5002, 0.6165], ["O", 0.8935, 0.4963, 0.8453], ["O", 0.9996, 0.8232, 0.8473], ["Ho", 0.5938, 0.4029, 0.6385], ["Ho", 0.0686, 0.4984, 0.8699], ["O", 0.3664, 0.1806, 0.9632], ["O", 0.76, 0.3869, 0.6673], ["O", 0.2399, 0.1934, 0.7393]]}, "definitions": "The barrier for holes is the channel's valence edge less the insulator's, and that for electrons is the insulator's conduction edge less the channel's. By our own rule, the glass's valence edge passes over one filled level for every 20 anions, which in oxides usually puts it 0.2 to 0.7 eV under the highest, and with nitrogen can put it further. Its conduction edge passes over up to as many empty levels that are spread over fewer than ten atoms.", "run_times": ["r²SCAN and HSE06 on the channel's crystal in our DFT code (4 atoms): 11 s on 16 vCPUs (Intel Xeon).", "melt, quench and vibrations of the glass with PET-MAD, 6 runs (100 atoms): 1,534 to 1,810 s each on 4 vCPUs (AMD EPYC).", "r²SCAN relaxation of the glass in our DFT code, 6 runs (100 atoms): 187 to 495 s each on 16 vCPUs (AMD EPYC, Intel Xeon).", "levels of the glass in our DFT code, once with HSE06 and twice with dielectric-dependent PBE0, 6 runs (100 atoms): 275 to 605 s each on 16 vCPUs (AMD EPYC, Intel Xeon).", "melt and quench of the insulator on the channel with PET-MAD, 10 runs (282 atoms): 1,036 to 2,032 s each on 16 vCPUs (AMD EPYC, Intel Xeon).", "r²SCAN relaxation of the stack in our DFT code, 10 runs (372 atoms): 515 to 974 s each on 16 vCPUs (Intel Xeon)."]}